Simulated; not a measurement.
{"series": "Guests making the same hops into vacancies of amorphous Ta₄₀W₃₅Si₂₅, in which only the guest changes", "guest": "Pd", "host": "amorphous Ta₄₀W₃₅Si₂₅", "what": "One Pd atom on a site of Ta or W, hopping into a vacancy of that site's element beside it. A real glass needn't diffuse by vacancies, which can close up, above all when it's warm.", "method": "Plane-wave PAW DFT in our DFT code, in neutral cells at the host's own lattice, with a Gaussian smearing of 0.1 eV and no vibrational terms. r²SCAN relaxed the atoms to about 0.025 eV/Å, and ran climbing-image elastic bands to 0.06, at the one k-point (¼, ¼, ¼) and without the program's default test that a top has only one unstable direction. Its energies are single points with a search for lower electronic states, on a shifted 2×2×2 mesh, with a smooth cutoff centred on 510 eV, and are extrapolated to no smearing. PBEsol and RPBE have the same structures, scaled to the host's volume in that functional, with no relaxation or search of their own, so a very low barrier can come out negative. They start from r²SCAN's state, or for a foreign guest from V to Ni afresh, with a moment on it.", "search": "The learned potential PET-MAD-S 1.6 tried 24 random vacancies, each with up to three of its nearest like atoms. 22 stayed open at both ends of a hop with a barrier, and each took its easiest such hop. r²SCAN ran 12 of them for the host's own atom, and these are among those that it confirmed. So they aren't a fair sample of all its sites, and probably favour that atom over a guest. A guest starts from that atom's band. The potential also relaxed three bowed paths for it, and r²SCAN ran the lowest that went another way, if that was about as low. Other neighbours' hops, and the vacancy's way back round the guest, weren't tried.", "definitions": "The substitution energy is that of exchanging a host atom for the guest, with both elements as reservoirs. It and the binding count from any lower state to which the host relaxed once its atom was put back (host_settled_by_eV). A vacancy's formation energy is against its own element too. The binding is positive where the guest makes the vacancy cheaper to form. The barrier is the path's top over its start. The activation over the host's own atom is the guest's barrier, less that atom's on the same hop and less the binding. An element's reference is its crystal, relaxed in each functional: face-centred cubic Pd (μB an atom: 0.4 in r²SCAN, 0.2 in PBEsol, 0.4 in RPBE, though the real metal is no magnet); body-centred cubic Ta; body-centred cubic W. A rate is (kT/h) exp(−barrier/kT), with that prefactor assumed, for a guest that is already at the start. It ignores the hop back, and so is no rate of diffusion. Neighbours lie within 0.45 Å of the sum of the two covalent radii. Charges and volumes are Bader's, and are null where the program warned of unstable basins at or beside the guest, and for Be, whose charges proved erratic. Moments are Hirshfeld's, and in a host that is otherwise no magnet a small one on the cell alone may be an artefact. atoms_near lists those within 3.6 Å of the guest, by their x, y and z from it in Å. band is at the one k-point, and gives each image's distance of the guest from its start in Å, and its energy in eV. Of the other bands, an unfinished one was usually stopped as too high, so its top is no saddle, and one to no well ends under 0.05 eV below its top. band's_warnings are the program's own codes. estimated_change_at_a_relaxed_volume_eV comes from the pressures and the bulk modulus, and isn't included in any value.", "lab_check": "This sort of host hasn't been checked. In metallic glasses, changes between guests in the main method's mean activation over the host's own atom missed those in measured activation energies of diffusion by 105% of their size.", "known_errors": "Sites differ, and one guest's barriers in one host scatter by a median 60% of their mean. A missed path leaves a barrier too high. Twice as many bowed paths from another seed moved 48 barriers by a mean of 0.000 eV (0.0% of their mean size). Going from the one k-point to the mesh moved 1309 barriers of voids and vacancies by a mean of 0.05 eV (5% of their mean size), and a 3×3×3 mesh then moved 16 voids' barriers by a mean of 0.02 eV (1% of their mean size). VASP's r²SCAN, on the same structures, differed from 23 barriers by a mean of 0.005 eV (0.5% of their mean size). The test of a top's order left 13 voids' barriers unchanged, 12 of them in metallic glasses. Three more, in trial cells of nitrides, gave no comparison, as the repeat found a lower start. No larger cell was tried.", "the_host": {"cells": "3 periodic cells with no surface, chosen from four or five for a low energy and no strong Bragg peak, though so small a cell can be partly ordered or demixed. Learned potentials quenched them from the melt (NEP89, under 1 GPa, at about 4 and 60 K/ps). The learned PET-MAD-S 1.6 annealed each briefly and kept whichever of 570 or more local disturbances, swaps of unlike atoms among them, lowered it, and r²SCAN relaxed it to about zero stress. Such a glass can still settle further, and a deposited film can be more porous, less pure or crystalline.", "atoms_in_a_cell": {"Si": 25, "Ta": 40, "W": 35}, "in_r²SCAN_without_spin": {"density_g_cm3": 14.7, "one_cell's_rough_bulk_modulus_GPa": 240, "states_at_the_Fermi_level_per_eV_and_atom": 0.52, "mean_Bader_charges_e": {"Si": -0.92, "Ta": 0.78, "W": -0.23}}}, "over_the_hops": {"on_Ta_sites": {"substitution_energy_eV": {"count": 2, "mean": {"r²SCAN": 0.32, "PBEsol": 0.12, "RPBE": 0.18}, "r²SCAN's_range": [-0.2, 0.84], "r²SCAN's_standard_error": 0.52, "methods'_agreement_beyond_0.05_eV": {"on_each_member's_sign": {"agree": 2, "disagree": 0}, "on_each_pair's_order": {"agree": 1, "disagree": 0}}}, "binding_to_the_vacancy_eV": {"count": 2, "mean": {"r²SCAN": 0.13, "PBEsol": 0.11, "RPBE": 0.14}, "r²SCAN's_range": [0.07, 0.19], "r²SCAN's_standard_error": 0.06, "methods'_agreement_beyond_0.05_eV": {"on_each_member's_sign": {"agree": 2, "disagree": 0}, "on_each_pair's_order": {"agree": 1, "disagree": 0}}}, "barrier_eV": {"count": 2, "mean": {"r²SCAN": 0.46, "PBEsol": 0.48, "RPBE": 0.43}, "r²SCAN's_range": [0.19, 0.74], "r²SCAN's_standard_error": 0.27, "methods'_agreement_beyond_0.05_eV": {"on_each_member's_sign": {"agree": 2, "disagree": 0}, "on_each_pair's_order": {"agree": 1, "disagree": 0}}}, "activation_over_the_host's_own_atom_eV": {"count": 2, "mean": {"r²SCAN": -0.61, "PBEsol": -0.51, "RPBE": -0.54}, "r²SCAN's_range": [-1.42, 0.2], "r²SCAN's_standard_error": 0.81, "methods'_agreement_beyond_0.05_eV": {"on_each_member's_sign": {"agree": 2, "disagree": 0}, "on_each_pair's_order": {"agree": 1, "disagree": 0}}}}, "on_W_sites": {"substitution_energy_eV": {"count": 2, "mean": {"r²SCAN": -0.54, "PBEsol": -0.64, "RPBE": -0.55}, "r²SCAN's_range": [-0.55, -0.54], "r²SCAN's_standard_error": 0.0, "methods'_agreement_beyond_0.05_eV": {"on_each_member's_sign": {"agree": 2, "disagree": 0}, "on_each_pair's_order": {"agree": 0, "disagree": 0, "too_close_to_tell": 1}}}, "binding_to_the_vacancy_eV": {"count": 1, "mean": {"r²SCAN": 0.27, "PBEsol": 0.27, "RPBE": 0.23}, "methods'_agreement_beyond_0.05_eV": {"on_each_member's_sign": {"agree": 1, "disagree": 0}}}, "barrier_eV": {"count": 1, "mean": {"PBEsol": 2.23, "RPBE": 2.02}, "methods'_agreement_beyond_0.05_eV": {"on_each_member's_sign": {"agree": 1, "disagree": 0}}}, "activation_over_the_host's_own_atom_eV": {"count": 1, "mean": {"PBEsol": -0.78, "RPBE": -0.8}, "methods'_agreement_beyond_0.05_eV": {"on_each_member's_sign": {"agree": 1, "disagree": 0}}}}}, "hops": [{"hop": 1, "cell": 1, "between_sites_of": "Ta", "barrier_eV": {"r²SCAN": 0.74, "PBEsol": 0.73, "RPBE": 0.68}, "end_over_start_eV": {"r²SCAN": -0.16, "PBEsol": -0.16, "RPBE": -0.17}, "substitution_energy_eV": {"r²SCAN": -0.2, "PBEsol": -0.35, "RPBE": -0.27}, "binding_to_the_vacancy_eV": {"r²SCAN": 0.07, "PBEsol": 0.06, "RPBE": 0.1}, "activation_over_the_host's_own_atom_eV": {"r²SCAN": 0.2, "PBEsol": 0.26, "RPBE": 0.17}, "barrier_of_the_host's_own_atom_eV": {"r²SCAN": 0.47, "PBEsol": 0.41, "RPBE": 0.42}, "vacancy's_formation_energy_with_no_guest_eV": {"r²SCAN": 3.08, "PBEsol": 3.1, "RPBE": 2.87}, "log10_of_the_hop's_rate_per_s": {"100 °C": {"r²SCAN": 2.9, "PBEsol": 3.1, "RPBE": 3.7, "spread": 0.8}, "400 °C": {"r²SCAN": 7.6, "PBEsol": 7.7, "RPBE": 8.1, "spread": 0.5}}, "in_r²SCAN": {"with_no_vacancy": {"distance_from_the_site_Å": 0.2, "neighbours": {"Si": {"count": 3, "shortest_Å": 2.37, "mean_Å": 2.61}, "Ta": {"count": 5, "shortest_Å": 2.79, "mean_Å": 2.93}, "W": {"count": 4, "shortest_Å": 2.81, "mean_Å": 2.98}}, "charge_e": -0.9, "volume_Å³": 17.4, "moment_μB": 0.0}, "at_the_start": {"neighbours": {"Si": {"count": 3, "shortest_Å": 2.42, "mean_Å": 2.56}, "Ta": {"count": 4, "shortest_Å": 2.91, "mean_Å": 2.97}, "W": {"count": 4, "shortest_Å": 2.88, "mean_Å": 3.03}}, "charge_e": -0.71, "volume_Å³": 18.1, "moment_μB": 0.0, "atoms_near": "Si -1.78 0.74 1.45; Si 2.51 0.14 -0.52; Si -1.11 0.25 -2.45; W 1.14 1.31 -2.30; W 1.64 2.37 0.13; W -2.80 -0.09 -0.76; Ta 1.65 -2.40 0.06; Ta -1.84 -2.16 0.65; Si 0.29 -1.82 2.30; Ta -1.15 2.65 -0.78; Ta 2.29 -0.02 2.04; W -0.06 0.58 3.39"}, "at_the_top": {"neighbours": {"Si": {"count": 3, "shortest_Å": 2.46, "mean_Å": 2.61}, "Ta": {"count": 3, "shortest_Å": 2.74, "mean_Å": 3.02}, "W": {"count": 2, "shortest_Å": 2.75, "mean_Å": 2.78}}, "charge_e": -0.57, "volume_Å³": 19.2, "moment_μB": 0.0, "atoms_near": "Si -1.22 1.24 -1.74; Si 2.43 0.80 0.45; Ta 1.74 -1.75 1.18; W 1.16 2.07 -1.39; Si -0.27 -2.75 -0.21; W -2.75 0.61 0.14; Ta -1.84 -1.50 1.61; Si -1.64 1.40 2.30; Si 0.29 -1.03 3.29; Ta -1.07 3.29 0.12"}, "moving_most_across_the_top": "the guest", "at_the_end": {"neighbours": {"Si": {"count": 2, "shortest_Å": 2.46, "mean_Å": 2.48}, "Ta": {"count": 4, "shortest_Å": 3.0, "mean_Å": 3.14}, "W": {"count": 6, "shortest_Å": 2.84, "mean_Å": 3.1}}, "charge_e": -0.63, "volume_Å³": 19.2, "moment_μB": 0.0}, "jump_Å": 2.55, "neighbours_left_behind": 6, "other_atoms_that_moved_over_1_Å": [], "band": [[0.0, 0.0], [0.3, 0.08], [0.7, 0.43], [1.2, 0.7], [1.7, 0.45], [2.3, -0.03], [2.5, -0.14]], "moved_with_spin": false, "rise_in_the_cell's_pressure_from_start_to_top_GPa": -0.02, "estimated_change_at_a_relaxed_volume_eV": {"barrier": 0.0}}}, {"hop": 2, "cell": 1, "between_sites_of": "W", "no_barrier": "From both sites the guest relaxed to within 1 Å of one place, so it makes no hop between them.", "no_binding": "The guest's places with and without the vacancy are 2.3 Å apart, so the difference between two sites would count as binding.", "doubts": ["At the start, the guest lies over 1 Å from its place in the hop of the host's own atom."], "substitution_energy_eV": {"r²SCAN": -0.54, "PBEsol": -0.64, "RPBE": -0.55}, "barrier_of_the_host's_own_atom_eV": {"r²SCAN": 0.33, "PBEsol": 0.24, "RPBE": 0.26}, "vacancy's_formation_energy_with_no_guest_eV": {"r²SCAN": 2.27, "PBEsol": 2.39, "RPBE": 2.11}, "in_r²SCAN": {"with_no_vacancy": {"distance_from_the_site_Å": 0.2, "neighbours": {"Si": {"count": 3, "shortest_Å": 2.27, "mean_Å": 2.48}, "Ta": {"count": 5, "shortest_Å": 2.63, "mean_Å": 2.95}, "W": {"count": 4, "shortest_Å": 2.87, "mean_Å": 3.05}}, "charge_e": -1.09, "volume_Å³": 17.7, "moment_μB": 0.0}, "at_the_start": {"neighbours": {"Si": {"count": 2, "shortest_Å": 2.7, "mean_Å": 2.8}, "Ta": {"count": 6, "shortest_Å": 2.74, "mean_Å": 2.98}, "W": {"count": 3, "shortest_Å": 2.84, "mean_Å": 2.85}}, "charge_e": -0.84, "volume_Å³": 18.8, "moment_μB": 0.0}}}, {"hop": 3, "cell": 2, "between_sites_of": "W", "barrier_eV": {"PBEsol": 2.23, "RPBE": 2.02}, "end_over_start_eV": {"r²SCAN": 0.35, "PBEsol": 0.45, "RPBE": 0.37}, "substitution_energy_eV": {"r²SCAN": -0.55, "PBEsol": -0.64, "RPBE": -0.56}, "binding_to_the_vacancy_eV": {"r²SCAN": 0.27, "PBEsol": 0.27, "RPBE": 0.23}, "activation_over_the_host's_own_atom_eV": {"PBEsol": -0.78, "RPBE": -0.8}, "barrier_of_the_host's_own_atom_eV": {"r²SCAN": 2.77, "PBEsol": 2.74, "RPBE": 2.59}, "vacancy's_formation_energy_with_no_guest_eV": {"r²SCAN": 1.08, "PBEsol": 1.14, "RPBE": 1.03}, "log10_of_the_hop's_rate_per_s": {"100 °C": {"r²SCAN": -16.9, "PBEsol": -17.2, "RPBE": -14.4, "spread": 2.8}, "400 °C": {"r²SCAN": -3.4, "PBEsol": -3.5, "RPBE": -2.0, "spread": 1.5}}, "in_r²SCAN": {"with_no_vacancy": {"distance_from_the_site_Å": 0.2, "neighbours": {"Si": {"count": 2, "shortest_Å": 2.54, "mean_Å": 2.7}, "Ta": {"count": 6, "shortest_Å": 2.66, "mean_Å": 2.9}, "W": {"count": 4, "shortest_Å": 2.69, "mean_Å": 2.85}}, "charge_e": -1.01, "volume_Å³": 17.6, "moment_μB": 0.0}, "at_the_start": {"neighbours": {"Si": {"count": 2, "shortest_Å": 2.41, "mean_Å": 2.6}, "Ta": {"count": 6, "shortest_Å": 2.68, "mean_Å": 2.87}, "W": {"count": 3, "shortest_Å": 2.67, "mean_Å": 2.81}}, "charge_e": -1.17, "volume_Å³": 18.2, "moment_μB": 0.0, "atoms_near": "Si -0.63 -2.32 -0.11; W 1.84 0.72 1.80; Ta -1.64 0.21 -2.11; Si 2.68 0.50 -0.61; W -1.90 2.03 0.34; Ta -2.46 -0.82 1.11; Ta 2.02 -1.99 0.43; Ta 0.52 2.55 -1.23; Ta 1.27 -0.08 -2.62; W -0.65 1.02 2.69; Ta -0.01 -1.82 2.47; Si 0.43 2.97 1.30"}, "at_the_top": {"neighbours": {"Si": {"count": 2, "shortest_Å": 2.37, "mean_Å": 2.51}, "Ta": {"count": 5, "shortest_Å": 2.52, "mean_Å": 2.91}, "W": {"count": 1, "shortest_Å": 2.95, "mean_Å": 2.95}}, "charge_e": -0.96, "volume_Å³": 19.9, "moment_μB": 0.0, "atoms_near": "Si -1.11 -1.51 1.45; Ta 0.97 1.36 -1.88; Si 2.19 1.42 0.46; Ta 1.68 -1.07 1.77; Ta -2.22 1.31 -0.75; W 1.78 -1.52 -1.80; Ta -0.07 -3.19 -0.41; Ta -0.85 0.10 -3.38; W 1.29 1.64 2.87"}, "moving_most_across_the_top": "the guest", "at_the_end": {"neighbours": {"Si": {"count": 2, "shortest_Å": 2.37, "mean_Å": 2.38}, "Ta": {"count": 6, "shortest_Å": 2.7, "mean_Å": 2.89}, "W": {"count": 2, "shortest_Å": 2.67, "mean_Å": 2.88}}, "charge_e": -1.3, "volume_Å³": 18.9, "moment_μB": 0.0}, "jump_Å": 3.05, "neighbours_left_behind": 7, "other_atoms_that_moved_over_1_Å": [], "band": [[0.0, 0.0], [0.2, 0.19], [0.6, 1.02], [1.2, 1.97], [1.6, 2.24], [2.0, 2.01], [2.4, 1.31], [2.8, 0.68], [3.0, 0.48], [3.0, 0.37]], "moved_with_spin": false, "rise_in_the_cell's_pressure_from_start_to_top_GPa": 0.65, "estimated_change_at_a_relaxed_volume_eV": {"barrier": 0.04}}}, {"hop": 4, "cell": 3, "between_sites_of": "Ta", "barrier_eV": {"r²SCAN": 0.19, "PBEsol": 0.23, "RPBE": 0.17}, "end_over_start_eV": {"r²SCAN": -0.43, "PBEsol": -0.34, "RPBE": -0.37}, "substitution_energy_eV": {"r²SCAN": 0.84, "PBEsol": 0.6, "RPBE": 0.63}, "binding_to_the_vacancy_eV": {"r²SCAN": 0.19, "PBEsol": 0.16, "RPBE": 0.18}, "activation_over_the_host's_own_atom_eV": {"r²SCAN": -1.42, "PBEsol": -1.27, "RPBE": -1.26}, "barrier_of_the_host's_own_atom_eV": {"r²SCAN": 1.41, "PBEsol": 1.34, "RPBE": 1.25}, "vacancy's_formation_energy_with_no_guest_eV": {"r²SCAN": 2.66, "PBEsol": 2.61, "RPBE": 2.42}, "log10_of_the_hop's_rate_per_s": {"100 °C": {"r²SCAN": 10.4, "PBEsol": 9.8, "RPBE": 10.6, "spread": 0.8}, "400 °C": {"r²SCAN": 11.7, "PBEsol": 11.4, "RPBE": 11.8, "spread": 0.4}}, "in_r²SCAN": {"with_no_vacancy": {"distance_from_the_site_Å": 0.1, "neighbours": {"Si": {"count": 4, "shortest_Å": 2.52, "mean_Å": 2.6}, "Ta": {"count": 5, "shortest_Å": 2.72, "mean_Å": 3.09}, "W": {"count": 5, "shortest_Å": 2.84, "mean_Å": 3.01}}, "charge_e": -0.64, "volume_Å³": 16.2, "moment_μB": 0.0}, "at_the_start": {"neighbours": {"Si": {"count": 4, "shortest_Å": 2.46, "mean_Å": 2.53}, "Ta": {"count": 4, "shortest_Å": 2.79, "mean_Å": 3.2}, "W": {"count": 5, "shortest_Å": 2.91, "mean_Å": 3.06}}, "charge_e": -0.59, "volume_Å³": 17.3, "moment_μB": 0.0, "atoms_near": "Si 0.92 -2.25 -0.39; Si 1.78 0.65 1.63; Si -0.37 1.87 1.68; Si -2.48 -0.77 -0.38; Ta -1.51 0.86 -2.19; W 0.85 -0.86 -2.65; W -1.94 -0.12 2.19; W 0.80 -1.80 2.22; W -2.59 1.82 0.31; W 1.51 2.90 0.34; Ta -1.26 -2.30 -2.01; Si -0.82 3.06 -0.97; Ta 1.15 2.06 -2.34; Ta -1.64 -2.67 1.24"}, "at_the_top": {"neighbours": {"Si": {"count": 3, "shortest_Å": 2.35, "mean_Å": 2.52}, "Ta": {"count": 2, "shortest_Å": 2.86, "mean_Å": 2.94}, "W": {"count": 5, "shortest_Å": 2.72, "mean_Å": 3.1}}, "charge_e": -0.65, "volume_Å³": 18.5, "moment_μB": 0.0, "atoms_near": "Si 0.91 0.53 2.10; Si -0.07 -2.46 -0.11; W -0.13 -1.13 -2.46; Si -1.28 1.61 1.86; Ta 0.24 1.93 -2.10; W 0.63 2.73 0.67; Ta -2.34 0.57 -1.82; W -0.08 -1.99 2.49; W 2.86 1.47 -0.47; Si -1.70 2.79 -0.61; W 2.35 -0.15 -2.53; Si -3.35 -1.01 -0.04"}, "moving_most_across_the_top": "the guest", "at_the_end": {"neighbours": {"Si": {"count": 3, "shortest_Å": 2.42, "mean_Å": 2.54}, "W": {"count": 8, "shortest_Å": 2.78, "mean_Å": 2.96}}, "charge_e": -0.63, "volume_Å³": 17.8, "moment_μB": 0.0}, "jump_Å": 2.47, "neighbours_left_behind": 9, "other_atoms_that_moved_over_1_Å": [], "band": [[0.0, 0.0], [0.2, 0.06], [1.0, 0.19], [1.5, 0.08], [1.9, -0.06], [2.4, -0.37], [2.5, -0.41]], "moved_with_spin": false, "rise_in_the_cell's_pressure_from_start_to_top_GPa": 0.09, "estimated_change_at_a_relaxed_volume_eV": {"barrier": 0.0}}}], "run_times": ["r²SCAN relaxations and elastic bands in our DFT code, for a hop into a vacancy, 6 runs (99 atoms): 21 to 38 s each on one H100.", "searches for lower electronic states, and single points in r²SCAN, PBEsol and RPBE, in our DFT code, 6 runs (99 to 100 atoms): 38 to 137 s each on one H200.", "a search for paths on the learned potential PET-MAD-S 1.6, 4 runs (99 atoms): 477 to 696 s each on 4 vCPUs (AMD EPYC, Intel Xeon).", "searches for lower electronic states, and single points in r²SCAN, PBEsol and RPBE, in our DFT code, 9 runs (99 to 100 atoms): 44 to 155 s each on one H100.", "r²SCAN relaxations in our DFT code, of a guest on the host's site, 4 runs (100 atoms): 209 to 316 s each on 8 vCPUs (AMD EPYC 9755).", "r²SCAN relaxations and elastic bands in our DFT code, for a hop into a vacancy, 2 runs (99 atoms): 36 to 38 s each on one H200.", "r²SCAN relaxation of an element's crystal in our DFT code, 3 runs (1 atoms): 9 to 11 s each on 8 vCPUs (AMD EPYC).", "PBEsol relaxation of an element's crystal in our DFT code, 3 runs (1 atoms): 7 to 9 s each on 8 vCPUs (AMD EPYC).", "RPBE relaxation of an element's crystal in our DFT code, 3 runs (1 atoms): 8 to 9 s each on 8 vCPUs (AMD EPYC)."]}